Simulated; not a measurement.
{"formula": "Sr2MgWO6", "space_group": "Fm-3m", "property": "electric field gradients and quadrupole couplings", "method": {"name": "r²SCAN", "program": "dft", "known_error": "In our tests on 74 crystals, 83 quadrupole couplings of various elements lay typically 10% from the measured ones, and within 25% four times in five, though small ones can be far off."}, "notes": ["The gradients are for atoms at rest. Vzz is the tensor's principal value of largest size. A coupling is the size of eQVzz/h, for the isotope's tabulated quadrupole moment Q (Stone, IAEA, INDC(NDS)-0833, 2021).", "Spin–orbit coupling is left out, which can move the gradients at and beside W. In our tests it moved some heavy elements' by next to nothing, and Bi's in Bi₂Se₃ by over half.", "The remaining notes are on the crystal's structure and ground state.", "A real form can lie above another if it is made at high pressure or temperature. DFT can also misrank two forms, as r²SCAN puts rutile above anatase, and hcp Co above bcc.", "In a wide-gap oxide of Ti, V, Nb, Ta, Mo or W, the gap in r²SCAN is typically 0 to 15% below the measured edge of absorption, by our tests."], "caution": "The crystal's structure or ground state is in some doubt; see the notes after the results.", "values": {"sites": {"Sr": {"Vzz_1e21_V_per_m2": 0.0}, "Mg": {"Vzz_1e21_V_per_m2": 0.0}, "W": {"Vzz_1e21_V_per_m2": 0.0}, "O": {"Vzz_1e21_V_per_m2": 0.33, "asymmetry": 0.0, "Vzz_axis": "along ⟨100⟩ (along its bonds to Mg and W)", "isotope": "17O", "quadrupole_coupling_size_MHz": 0.201, "highest_NQR_line_MHz": 0.06}}}, "structure": {"cell": {"a": 7.911}, "sites": [["Sr", "8c", 0.25, 0.25, 0.25], ["Mg", "4a", 0, 0, 0], ["W", "4b", 0.5, 0.5, 0.5], ["O", "24e", 0.2581, 0, 0]], "relaxed_in": "r²SCAN", "starting_structure": "a calculated one from the Materials Project"}, "ground_state": {"method": "r²SCAN", "program": "dft", "energy_above_hull_meV_per_atom": 6, "magnetic_order": "none"}, "notes_on_the_results": {"notes": ["Among the atoms of O, Vzz lies along 3 different directions.", "By Löwdin's projections, O's p orbital along the axis of Vzz holds 1.68 electrons, and the two across it 1.68 each on average. These counts move charge from anions to cations, so they compare only between sites with like neighbours, and to about 0.03 electron. In our tests an imbalance of under 0.2 electron followed the gradient poorly.", "The remaining notes are on the crystal's structure and ground state.", "The crystal lies 6 meV per atom above another structure of this formula, one from the Materials Project in space group I4/m."]}, "run_times": {"this_property": ["r²SCAN single point with electric field gradients (10 atoms, 7×7×7 k-mesh): 4 s on 4 vCPUs (AMD EPYC).", "r²SCAN single point (10 atoms, 7×7×7 k-mesh): 5 s on 4 vCPUs (AMD EPYC).", "Together these used 36 vCPU-seconds."]}}